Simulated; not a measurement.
{"formula": "Mg2HgZnSe4", "space_group": "I-42m", "property": "point defect", "of": {"defect": "Hg vacancy"}, "method": {"name": "r²SCAN+rVV10 supercell at one k-point, searched from several starting structures in PBEsol, corrected for its size, and set against HSE06's band edges", "program": "VASP 6.6.1, with our DFT code for the band edges and the permittivity, and pydefect 0.10.1 for the correction", "known_error": "This sort of defect wasn't checked systematically, but donors' levels deeper than 0.1 eV were 0.4 eV from measured ones on average, and anion vacancies' 0.6 eV, and localised holes were up to 0.8 eV too deep; formation energies were 0.5 eV off for Schottky and Frenkel pairs, nearly all in halides, and a like calculation of neutral oxygen vacancies was 0.8 eV off."}, "notes": ["Charges from +2 to −2 were calculated, in a supercell of 48 atoms whose images lie 11.1 Å apart. There, at one mean-value k-point, away from Γ, VASP relaxed 29 defect structures with PBEsol, and then, with r²SCAN+rVV10, the best at each charge that the defect held. A relaxation stops, often at its first step in the second functional, once it is predicted to gain under 4 meV more in the first or 8 meV in the second, and that gain is counted. One that runs out of steps may have up to 50 meV left. The size correction (after Kumagai and Oba) uses a static permittivity of 9.8 to 10.1 by axis.", "The remaining notes are on the crystal's structure and ground state.", "The gap in r²SCAN+rVV10 is typically 20 to 30% too narrow, by our tests.", "With spin–orbit coupling a gap in r²SCAN+rVV10 is usually too narrow, so it needn't be nearer the real one than the gap without."], "caution": "Some of these results are doubtful; see the notes after them.", "values": {"host_band_gap_eV": 2.13, "stable_charges": [2, -1, -2], "transition_levels": [{"charges": "+2/-1", "above_valence_band_eV": null, "below_conduction_band_eV": null}, {"charges": "-1/-2", "above_valence_band_eV": 1.32, "below_conduction_band_eV": 0.81, "kind": "hole localised at the defect"}], "formation_energy_with_fermi_level_at_valence_band_top_eV": {"+2": 1.3, "+1": 2.49, "0": 2.72, "-1": 2.89, "-2": 4.21}, "formation_energy_with_fermi_level_in_mid_gap_eV": 1.82, "growth_for_these_energies": {"favours_the_defect": "most", "chemical_potentials_from_elements_at_0_K_eV": {"Hg": -0.44}, "in_equilibrium_with": ["the phases into which the crystal would decompose, in its place", "solid HgSe from the Materials Project", "solid MgSe from the Materials Project", "solid MgSe₂ from the Materials Project"]}, "opposite_growth": {"chemical_potentials_from_elements_at_0_K_eV": {"Hg": 0.0}, "in_equilibrium_with": ["the phases into which the crystal would decompose, in its place", "elemental Hg"], "adds_to_formation_energy_eV": 0.44}, "unpaired_electrons": {"+2": 0, "-1": 1, "-2": 0}, "capture_of_a_carrier": {"charge_before": -1, "captures": "electron", "zero_phonon_line_eV": 0.82, "relaxation_energy_eV": 0.47, "mean_phonon_energy_meV": 25, "huang_rhys_factor": 19.1, "classical_barrier_to_nonradiative_capture_eV": 0.06, "emission_peak_if_radiative_eV": null, "emission_width_at_300_K_eV": null}}, "structure": {"cell": {"a": 5.936, "c": 11.681}, "sites": [["Mg", "4d", 0, 0.5, 0.25], ["Hg", "2a", 0, 0, 0], ["Zn", "2b", 0, 0, 0.5], ["Se", "8i", 0.2338, 0.2338, 0.3747]], "relaxed_in": "r²SCAN+rVV10", "starting_structure": "a calculated one from the Alexandria database"}, "ground_state": {"method": "r²SCAN+rVV10", "program": "our DFT code", "energy_above_hull_meV_per_atom": 29, "magnetic_order": "none"}, "notes_on_the_results": {"notes": ["Aligned by the mean electrostatic potential, HSE06's valence-band top lies 0.31 eV below r²SCAN+rVV10's, and its conduction-band bottom 0.21 eV above r²SCAN+rVV10's, whose gap is 1.61 eV with the supercell's settings. These values leave out spin–orbit coupling, which narrows the ground state's gap by 0.11 eV. Unless it is said below, a deep level stays put while those edges move, so its depth changes by that edge's shift.", "The level (+2/−1) isn't settled, since if the localised hole comes out too deep, it comes out too near the valence band. The crossing (+2/−2) doesn't depend on that, and lies 0.72 eV above the valence-band top. At the level (−1/−2) the hole is localised on a single Se (one with 2 Mg and 1 Zn neighbours). Its energy is taken from the orbital that it empties, in the distorted cell with that orbital filled, since r²SCAN would spread it out, and moves with the valence-band top from r²SCAN to HSE06.", "At a charge of −2, its 4 nearest Se (at first 2.67 Å away) move about 0.2 Å inwards. At a charge of +2, one Se atom nearby moves 3.4 Å, into the empty site, and then has 3 Se at 2.48 to 2.64 Å. At a charge of −1 the defect has the localised hole. 68% of its orbital is on one Se, with 7% on another Se nearby. The first Se's bond to Zn, of 2.39 Å, lengthens by 0.09 Å, and its 2 bonds to Mg, of 2.50 Å, lengthen by 0.09 Å. The Se moves 0.36 Å relative to those neighbours.", "At a charge of 0 it or the atoms near it can rearrange, but the best such structure that was found misses being stable by 0.36 eV where it comes nearest: one Se atom nearby moves 1.0 Å towards the site, and then has 1 Se at 2.42 Å and 2 Mg at 2.59 to 2.62 Å, while one other Se atom moves 1.0 Å towards the site.", "These energies put the crystal 29 meV per atom above its competing phases of other formulas, which is within the functional's error, so it is taken as level with them, which narrows the chemical potentials' range or fixes them.", "At a charge of −1 the defect can capture an electron from the conduction-band bottom, which frees 0.82 eV. The atoms then move, by 4.8 amu^½ Å in mass-weighted distance, and give 0.47 eV to phonons, so the emission peaks at 0.34 eV. Of that relaxation, 0.12 eV is the correction for the cell's size, mostly for the ions' polarisation beyond it. The motion and its forces are only those within the cell. By the forces that set off that motion, the phonons' mean energy is 25 meV, and so the Huang–Rhys factor is 19. That makes the band 0.25 eV wide at half its height in the cold, and 0.38 eV at 300 K. The two states' parabolas cross 0.06 eV up, which is the classical barrier to capture without light. Any error in HSE06's gap passes into these energies. Stiff modes rule the phonons' mean energy, so the Huang–Rhys factor is a lower bound. By these energies so much of what the capture frees goes to phonons that it would hardly give light, so its peak and width are only for information. In our tests in GaN, this method's emission peaks were 0.15 to 0.9 eV too low.", "At a charge of 0 at least one starting structure didn't settle, or rearranged the whole cell, and is left out. At a charge of 0 or above, the vacancy's holes can bond the anions around it in many ways. So further starting structures brought those anions together, or moved one towards the empty site. The most promising new structures, if any, were also relaxed in r²SCAN+rVV10, and count where it finds them clearly lower. A still lower one isn't ruled out.", "These numbers aren't settled, and are only for information. Counted from the valence-band top, the runs put the level (+2/−1) at 0.53 eV.", "With the Fermi level less than 0.03 eV below the conduction-band bottom its energy is below zero, so it would form until it had pushed the Fermi level back.", "At a charge of +2 it has in effect become Se on Hg's site beside a vacancy of Se. No barrier to that change was calculated, so a plain vacancy may persist, with other levels. Only the nearest neighbours are listed, so longer bonds may be left out."]}, "run_times": {"this_property": ["Our DFT code, r²SCAN single point, 2 runs (8 atoms): 8 s (75 k-points) and 9 s (200 k-points) on 4 vCPUs (Intel Xeon 6975P-C).", "Our DFT code, r²SCAN single point with band energies, 3 runs (8 atoms): from 9 s (75 k-points, bands at 3 k-points) to 15 s (75 k-points, bands at 49 k-points) on 4 vCPUs, summing to 33 s.", "Our DFT code, HSE06 single point (8 atoms, 75 k-points): 30 s on 16 vCPUs (AMD EPYC).", "Our DFT code, r²SCAN DFPT Γ-point phonons, permittivity and Born charges with their ground state (8 atoms, 75 k-points, 7×7×7 k-mesh for the density and further k-points of its own for the field's response): 88 s on 4 vCPUs (AMD EPYC 9R45).", "pydefect, finite-size charge corrections, 34 runs: 2 to 5 s each on 4 vCPUs, summing to 92 s.", "Its runs, timed or not, include those on the perfect crystal, and any on an element, but not those behind its hull of competing phases."]}}